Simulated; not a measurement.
{"formula": "AgAu3Sn", "space_group": "Cmcm", "property": "plasma frequency and Fermi velocity", "method": {"name": "r²SCAN", "program": "The DFT code and BoltzTraP2 26.3.1", "known_error": "In our tests on 28 metals, its plasma frequencies missed the measured ones by 13% in the median and were mostly too high, most of all in the magnets Fe and FeSn, at 1.7 and 2.6 times the measured."}, "notes": ["BoltzTraP2 interpolated the bands from 815 irreducible k-points. The sums over the Fermi surface are at 300 K, without spin–orbit coupling. The plasma frequency is Drude's, unscreened. All electrons are taken to have one mean free path λ, which isn't calculated. Correlations that make electrons heavier are left out."], "values": {"plasma_frequency_eV": 5.77, "rms_fermi_velocity_1e5_m_per_s": 9.34, "resistivity_times_mean_free_path_1e-16_ohm_m2": 15.3, "lowest_plasma_frequency_eV": 5.08, "highest_plasma_frequency_eV": 6.46, "resistivity_times_mean_free_path_along_best_axis_1e-16_ohm_m2": 12.3, "resistivity_times_mean_free_path_along_worst_axis_1e-16_ohm_m2": 19.6}, "structure": {"cell": {"a": 5.108, "b": 14.507, "c": 5.127}, "sites": [["Ag", "4c", 0, 0.1454, 0.25], ["Au", "4c", 0, 0.5513, 0.25], ["Au", "4c", 0, 0.7492, 0.25], ["Au", "4c", 0, 0.9487, 0.25], ["Sn", "4c", 0, 0.3527, 0.25]], "relaxed_in": "r²SCAN", "starting_structure": "a calculated one from the Alexandria database"}, "ground_state": {"method": "r²SCAN", "program": "dft", "energy_above_hull_meV_per_atom": 60, "magnetic_order": "none"}, "notes_on_the_results": {"notes": ["The plasma frequency is 6.46 eV along c, 5.70 along a and 5.08 along b, with a root mean square of 5.77. On their own k-mesh, these sums have 0.28 states per eV and atom at the Fermi level.", "The resistivity times λ is 12.3 × 10⁻¹⁶ Ω m² along c, 15.7 along a and 19.6 along b, with a harmonic mean of 15.3.", "The remaining notes are on the crystal's structure and ground state.", "The crystal's relaxation began in space group C2/c with 10 atoms in the primitive cell, and ended within 0.03 Å of the higher symmetry of space group Cmcm."]}, "run_times": {"this_property": ["r²SCAN single point with band energies, 5 runs (10 atoms, 240 k-points): from 11 s (bands at 128 k-points) to 33 s (bands at 815 k-points) on 16 vCPUs (AMD EPYC), summing to 2.0 min.", "BoltzTraP2, band interpolation and Boltzmann transport, 3 runs (10 atoms, 6 bands): from 13 s (128 irreducible k-points) to 17 s (815 irreducible k-points) on 4 vCPUs (Intel Xeon), summing to 43 s.", "Together these used 35 vCPU-minutes."]}}